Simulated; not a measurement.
{"formula": "KSO2Cl", "space_group": "P2_1", "property": "refractive index and optical absorption", "method": {"name": "r²SCAN by independent particles, moved to HSE06's gap, without excitons, local fields, phonons or spin–orbit coupling", "program": "dft", "known_error": "In our tests on 54 crystals with direct gaps over 1.2 eV, it missed the refractive index measured below the gap by 3% on average, while Abbe numbers were about a quarter too high, and absorption near the edge was often only half the measured."}, "notes": ["Local fields, which are strong in a molecule or a molecular ion, would lower the index most along its bonds, and can halve the birefringence.", "Coordinates of k are in the reciprocal axes of the conventional cell.", "The remaining notes are on the crystal's structure and ground state.", "The gap in r²SCAN is typically 20 to 30% too narrow, by our tests."], "structure": {"cell": {"a": 4.788, "b": 6.618, "c": 7.733, "beta": 109.35}, "sites": [["K", "2a", 0.1413, 0, 0.2827], ["S", "2a", 0.3941, 0.1099, 0.8863], ["Cl", "2a", 0.3263, 0.8109, 0.6744], ["O", "2a", 0.1171, 0.1028, 0.9264], ["O", "2a", 0.4002, 0.2751, 0.7621]], "relaxed_in": "r²SCAN", "starting_structure": "a calculated one, made by putting other elements into a structure from the Materials Project or the Crystallography Open Database and relaxing it with the learned potential PET-OMat"}, "values": {"refractive_index_at_long_wavelengths": 1.65, "electronic_permittivity": 2.73, "refractive_index_at_589_nm": 1.7, "refractive_index_at_589_nm_by_polarisation": {"at 31° from a": 1.54, "at 11° from c": 1.74, "along b": 1.8}, "birefringence_at_long_wavelengths": 0.213, "birefringence_at_589_nm": 0.256, "abbe_number": 20, "onset_of_direct_absorption_at_1_per_μm_eV": 4.51, "onset_above_band_gap_eV": 0.09, "onset_of_direct_absorption_at_10_per_μm_eV": 4.51, "direct_absorption_at_589_nm_per_μm": 0, "efficiency_of_an_ideal_solar_cell_0.5_μm_thick_by_direct_absorption_percent": 0.0}, "ground_state": {"method": "r²SCAN", "program": "dft", "energy_above_hull_meV_per_atom": 46, "magnetic_order": "none"}, "notes_on_the_results": {"notes": ["Every transition is moved up by 0.97 eV, which makes the least direct gap 4.51 eV, as in HSE06. The band gap in HSE06 is 4.42 eV, and without phonons nothing is absorbed between the two.", "The transition across r²SCAN's least direct gap, at a point near k = (0.38, 0.16, 0), is weak: its Kane energy 2|p|²/m is 0.54 eV, as a mean over polarisations. No transition at that point up to 3.0 eV higher has a mean Kane energy of 1 eV. But absorption is strong just above that gap, so the transition across the least direct gap doesn't describe the edge.", "The polarisations' onsets lie close together: their spread, from where one reaches 1 per μm to where all do, is 0.07 eV.", "Up to 12 eV, the mean ε₂, smoothed by 0.1 eV, has 5 peaks, of which the lowest in energy and the most prominent are 6.4 at 4.7 eV, 3.5 at 6.9 eV, 2.9 at 9.8 eV and 2.1 at 11.1 eV.", "The onsets share the error of HSE06's gap. In our tests on crystals other than halides to which it gave 4 to 6 eV, HSE06 missed 14 measured band gaps by 0.4 eV on average, nearly always too narrow, and 28 edges of absorption by as much, either way."]}, "run_times": {"this_property": ["HSE06 single point with band energies (10 atoms, 24 k-points, bands at 6 k-points): 28 s on 16 vCPUs (Intel Xeon).", "r²SCAN single point with independent-particle optics (10 atoms, 72 k-points, 36-point k-mesh for the optics, 78 bands, k·p interpolation between the k-points): 38 s on 4 vCPUs (Intel Xeon).", "r²SCAN single point with independent-particle optics (10 atoms, 72 k-points, 1 k-point for the optics, 23 empty bands): 23 s on 4 vCPUs (Intel Xeon).", "Together these used 12 vCPU-minutes."]}}